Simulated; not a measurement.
{"formula": "La2Au6Ge3", "space_group": "P-62m", "property": "relaxed structure and formation energy", "method": {"name": "r²SCAN", "program": "our DFT code", "known_error": "On alloys and other crystals with few anions or none in our tests, it missed measured formation enthalpies by 0.05 eV per atom and volumes by 1.5% on average. Its competing phases and elements may have used any of our builds. Put on one zero, their energies agreed within 0.13 meV per atom in nine of ten, but about one magnetic run in fifty ended in another state."}, "notes": ["A learned potential took the relaxation's first steps, and DFT finished it. No distortion of lower symmetry was looked for, except any that an order of spins or orbitals brings, so the crystal may be unstable against one.", "The values with spin–orbit coupling rest on a further run, with no atom moved. All the others leave it out. In our tests on six compounds, our DFT code and VASP differed by 0.01 eV per atom on average in the coupling's effect on the formation energy.", "The hull is built from a list of measured and predicted phases of these elements, in the same method. Most of those were relaxed by a learned potential and then loosely by DFT, which in a few left the potential's cell as it was.", "In our tests the cohesive energies of 22 transition metals missed by 0.4 eV per atom on average, and a compound carries its elements' errors in proportion.", "The states at the Fermi level are averaged over about 0.1 eV.", "A label such as Au1 counts that element's sites, in the structure's order.", "The formation energy is relative to double hcp La, fcc Au and diamond Ge.", "Our list of phases has no other structure of this formula, so none was compared."], "structure": {"cell": {"a": 7.796, "c": 4.483}, "sites": [["La", "2c", "1/3", "2/3", 0], ["Au", "3f", 0.2078, 0, 0], ["Au", "3g", 0.6767, 0, 0.5], ["Ge", "3g", 0.3527, 0, 0.5]], "relaxed_in": "r²SCAN", "before_relaxation": {"source": "a calculated one from the Alexandria database", "space_group": "P-62m", "cell": {"a": 7.881, "c": 4.484}, "sites": [["La", "2c", "1/3", "2/3", 0], ["Au", "3f", 0.2071, 0, 0], ["Au", "3g", 0.6796, 0, 0.5], ["Ge", "3g", 0.357, 0, 0.5]]}}, "values": {"formation_energy_eV_per_atom": -0.576, "energy_above_hull_meV_per_atom": 18, "cohesive_energy_eV_per_atom": 4.22, "band_gap_eV": 0.0, "states_at_fermi_level_per_eV_per_atom": 0.43, "unenhanced_sommerfeld_coefficient_mJ_per_K2_per_mol_of_atoms": 1.0, "density_g_per_cm3": 11.8, "volume_Å3_per_atom": 21.45, "magnetic_order": "none", "formation_energy_with_spin_orbit_eV_per_atom": -0.592, "band_gap_with_spin_orbit_eV": 0.0, "states_at_fermi_level_with_spin_orbit_per_eV_per_atom": 0.43, "dimensions_of_bonding": 3, "is_polar": false, "nearest_neighbours_Å": {"Au–Ge": 2.51, "La–Au": 3.2}, "neighbours": {"La": "9 Au (3 at 3.20 and 6 at 3.46 Å) and 6 Ge at 3.38 Å", "Au1": "2 Ge at 2.51 Å (127° apart), 6 Au (2 at 2.81 and 4 at 3.15 Å) and 2 La at 3.20 Å", "Au2": "3 Ge (1 at 2.53 and 2 at 2.64 Å), 4 Au at 3.15 Å and 4 La at 3.46 Å", "Ge": "5 Au (2 at 2.51, 1 at 2.53 and 2 at 2.64 Å) and 4 La at 3.38 Å"}, "lowest_mixture_of_other_formulas": [{"formula": "La14Au51", "space_group": "P-6", "share_of_atoms": 0.514, "formation_energy_eV_per_atom": -0.712, "structure_is_from": "the Materials Project"}, {"formula": "LaAu2Ge2", "space_group": "I4/mmm", "share_of_atoms": 0.356, "formation_energy_eV_per_atom": -0.643, "structure_is_by_analogy": true}, {"formula": "Ge", "share_of_atoms": 0.13}], "energy_above_that_mixture_meV_per_atom": 18}, "repeats": [{"of": "relaxation and ground state", "report": ["VASP relaxed La₂Au₆Ge₃ again in r²SCAN, from our DFT code's structure but with its own starting spins, with VASP's own PAW files and energies of the elements. Our DFT code's values are in brackets.", "It has space group P-62m, with a = 7.801 Å (7.796 Å), c = 4.476 Å (4.483 Å), and no atom shifted by more than 0.005 Å within the cell.", "Formation energy: −0.579 eV per atom (−0.576).", "Volume: 21.44 Å³ per atom (21.45).", "Gap: 0.00 eV (0.00)."], "run_times": {"this_calculation": ["The learned potential PET-OMat, finite-difference Hessian to precondition DFT's relaxation (11 atoms): 8 s on 4 vCPUs (AMD EPYC)."]}}], "notes_on_the_results": {"notes": ["The relaxed crystal is itself among the listed phases, one from Alexandria.", "No lower state came from starting with parallel spins."]}, "run_times": {"relaxation_and_ground_state": ["The learned potential PET-MAD, first guess at the structure, which DFT may not use (11 atoms): 14 s on 4 vCPUs (AMD EPYC).", "Our DFT code, r²SCAN single point, 5 runs (11 atoms): from 13 s (200 k-points, light settings) to 30 s (200 k-points, spin-polarised, light settings) on 4 vCPUs (AMD EPYC), summing to 1.9 min.", "Our DFT code, r²SCAN relaxation (11 atoms, 225 k-points, 6 steps): 14 s on 16 vCPUs (AMD EPYC).", "Our DFT code, r²SCAN single point with band energies (11 atoms, 225 k-points, bands at 116 k-points): 21 s on 16 vCPUs (AMD EPYC).", "Our DFT code, r²SCAN single point with density of states (11 atoms, 112 k-points, 896-point k-mesh for the density of states): 32 s on 4 vCPUs (AMD EPYC).", "Our DFT code, r²SCAN+SOC single point with density of states (11 atoms, 112 k-points, 896-point k-mesh for the density of states): 38 s on 16 vCPUs (AMD EPYC).", "Together these used 30 vCPU-minutes."]}}